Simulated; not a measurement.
{"formula": "In3GaAs4", "space_group": "P-43m", "property": "a calculation that gave no result", "of": {"calculation": "a search for hops corrected by DFT", "settings": {"ion": "As", "by": "vacancy", "directions": 1}}, "method": {"name": "a search for hops corrected by DFT, for the crystal as relaxed in r²SCAN+rVV10", "program": "UPET 0.3.1, and the DFT code"}, "caution": "The crystal's structure or ground state is in some doubt; see the notes after the results.", "structure": {"cell": {"a": 5.973}, "sites": [["In", "3c", 0, 0.5, 0.5], ["Ga", "1a", 0, 0, 0], ["As", "4e", 0.2395, 0.2395, 0.2395]], "relaxed_in": "r²SCAN+rVV10", "starting_structure": "an ordered model of a disordered alloy, made by putting other elements into a structure from the Materials Project or the Crystallography Open Database and relaxing it with the learned potential PET-OMat"}, "ground_state": {"method": "r²SCAN+rVV10", "program": "dft", "energy_above_hull_meV_per_atom": 15, "magnetic_order": "none"}, "notes_on_the_results": {"notes": ["No barrier is given for As by vacancies, since DFT didn't settle the saddle in 10 steps from the learned potential's structure. The search ran in the learned potential PET-MAD, in a supercell of 64 atoms that repeats every 11.9 Å, with the crystal's lattice held. The vacancy is made by removing As³⁻, against a uniform background charge. The crystal's gap is too narrow to tell whether the vacancy keeps that charge, or passes some of it to the bands. Energies are counted from the vacancy's lowest form, and the potential's values, in the same supercell, are in brackets. Those come from structures that the potential relaxed and DFT didn't. The hops calculated in r²SCAN+rVV10 are one of 4.05 Å along ⟨110⟩, with its saddle at 0.80 eV (2.09); one of 4.40 Å along ⟨110⟩, at 0.86 eV (2.33). DFT's steps broke off before they had settled the saddle at 0.80 eV, so that energy is only the last step's, and is no result. The potential's own energies, on structures that it relaxed and DFT didn't, give 2.33 eV in this supercell. Taken as they stand, DFT's give a path in all three directions at 0.86 eV. That figure comes from a run that broke down, so it is no result. In the supercell the potential has 2.09 eV for the saddle that limits its own easiest path, and on the same structures, with no atom moved, a second potential, PET-OMat, has 1.45 eV.", "The remaining notes are on the crystal's structure and ground state.", "In r²SCAN+rVV10, a gap as narrow as this crystal's is often half the real one, or less."]}, "run_times": {"this_calculation": ["The learned potential PET-MAD, relaxations and nudged elastic bands for a vacancy's hops (63 atoms, at least 3 paths, minima and saddles relaxed again with 255 atoms): 7.0 min on 16 vCPUs (AMD EPYC).", "The learned potential PET-MAD, finite-difference Hessian to precondition DFT's steps, 3 runs (63 atoms): 54 to 58 s each on 4 vCPUs (AMD EPYC), summing to 2.8 min.", "r²SCAN+rVV10 single point, 2 runs (63 atoms, 4 k-points, charged cell): 42 to 45 s each on 4 vCPUs (AMD EPYC).", "r²SCAN+rVV10 single point, 13 runs (63 atoms, 4 k-points, charged cell): 15 to 29 s each on 16 vCPUs, summing to 4.9 min.", "Together these used 3.5 vCPU-hours."]}}